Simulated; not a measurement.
{"formula": "AuPO4", "space_group": "C2/c", "property": "band gap under pressure", "method": {"name": "r²SCAN, from cells of slightly less and more volume with the shape and atoms relaxed, at 0 K", "program": "dft", "known_error": "In our tests of r²SCAN on nine mostly stiff crystals without moments, the gap's dE/d ln V was on average 1.0 eV from the measured one and its dE/dP 7 meV per GPa, though a soft crystal's error per GPa can be many times that."}, "notes": ["The slopes leave out spin–orbit coupling, which can change them.", "The remaining notes are on the crystal's structure and ground state.", "In our tests on compounds of Rh, Ir, Pd, Pt or Au with oxygen or a halogen, the gap in r²SCAN was typically 30 to 50% narrower than HSE06's, which may itself be too wide."], "structure": {"cell": {"a": 7.725, "b": 5.753, "c": 7.726, "beta": 97.77}, "sites": [["Au", "4c", 0.25, 0.25, 0], ["P", "4e", 0, 0.0757, 0.25], ["O", "8f", 0.0204, 0.2264, 0.0882], ["O", "8f", 0.1694, 0.0686, 0.7859]], "relaxed_in": "r²SCAN", "starting_structure": "a calculated one from the Materials Project"}, "values": {"gap_slope_with_pressure_meV_per_GPa": 90.9, "gap_slope_with_log_volume_eV": -2.19, "least_direct_gap_slope_with_log_volume_eV": -2.25, "hydrostatic_bulk_modulus_GPa": 24.1}, "ground_state": {"method": "r²SCAN", "program": "dft", "energy_above_hull_meV_per_atom": 0, "band_gap_eV": 2.23, "band_gap_with_spin_orbit_eV": 2.27, "magnetic_order": "none"}, "notes_on_the_results": {"notes": ["With 2% less and more volume (steps of 0.02 in ln V), and the shape and atoms relaxed, the pressure changes by +0.51 and −0.46 GPa, which is a bulk modulus of 24.1 GPa. Each 1% of volume changes a by −0.21%, b by 1.37% and c by −0.11%, and the angles too.", "The r²SCAN gap changes by +41 meV when squeezed and by −46 meV when stretched, so dE/d ln V is −2.19 eV and dE/dP is 90.9 meV per GPa.", "The least direct gap changes by +44 meV when squeezed and by −46 meV when stretched, so its dE/d ln V is −2.25 eV and its dE/dP is 93.1 meV per GPa."]}, "run_times": {"this_property": ["r²SCAN relaxation in a fixed cell, 7 runs (12 atoms, 240 k-points): from 12 s (4 steps) to 38 s (6 steps) on 16 vCPUs, summing to 2.7 min.", "r²SCAN single point with band energies, 3 runs (12 atoms, 63 k-points, bands at 54 k-points): 11 s each on 4 vCPUs (Intel Xeon), summing to 33 s.", "Together these used 46 vCPU-minutes."]}}